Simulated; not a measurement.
{"formula": "ZnBeSe2", "space_group": "R3m", "property": "relaxed structure and formation energy", "method": {"name": "r²SCAN", "program": "dft", "known_error": "On compounds other than oxides and halides in our tests, it missed measured formation enthalpies by 0.06 eV per atom and volumes by 1.6% on average. Its competing phases and elements may have used any of our builds. Put on one zero, their energies agreed within 0.13 meV per atom in nine of ten, but about one magnetic run in fifty ended in another state."}, "notes": ["A learned potential took the relaxation's first steps, and DFT finished it. No distortion of lower symmetry was looked for, except any that an order of spins or orbitals brings, so the crystal may be unstable against one.", "The hull is built from a list of measured and predicted phases of these elements, in the same method. Most of those were relaxed by a learned potential and then loosely by DFT, which in a few left the potential's cell as it was.", "A label such as Se1 counts that element's sites, in the structure's order.", "The formation energy is relative to hcp Zn, hcp Be and trigonal Se.", "Our list of phases has no other structure of this formula, so none was compared.", "The gap in r²SCAN is typically 20 to 30% too narrow, by our tests."], "values": {"formation_energy_eV_per_atom": -0.853, "energy_above_hull_meV_per_atom": 42, "cohesive_energy_eV_per_atom": 3.43, "band_gap_eV": 2.89, "gap_is_direct": true, "least_direct_gap_eV": 2.89, "density_g_per_cm3": 4.83, "volume_Å3_per_atom": 19.96, "magnetic_order": "none", "dimensions_of_bonding": 3, "is_polar": true, "nearest_neighbours_Å": {"Be–Se": 2.22, "Zn–Se": 2.4}, "neighbours": {"Zn": "4 Se (3 at 2.40 and 1 at 2.44 Å) [ZnSe₄ tetrahedron, angles 106 to 113°]", "Be": "4 Se (1 at 2.22 and 3 at 2.32 Å) [BeSe₄ tetrahedron]", "Se1": "3 Be at 2.32 Å and 1 Zn at 2.44 Å", "Se2": "1 Be at 2.22 Å and 3 Zn at 2.40 Å"}, "shortest_distances_of_other_pairs_Å": {"Zn–Be": 3.83, "Zn–Zn": 3.83, "Be–Be": 3.83}, "lowest_mixture_of_other_formulas": [{"formula": "BeSe", "space_group": "F-43m", "share_of_atoms": 0.5, "formation_energy_eV_per_atom": -0.939, "structure_is_from": "the Materials Project"}, {"formula": "ZnSe", "space_group": "F-43m", "share_of_atoms": 0.5, "formation_energy_eV_per_atom": -0.851, "structure_is_from": "the Materials Project"}], "energy_above_that_mixture_meV_per_atom": 42}, "structure": {"cell": {"a": 3.831, "c": 18.848}, "sites": [["Zn", "3a", 0, 0, 0], ["Be", "3a", 0, 0, 0.4991], ["Se", "3a", 0, 0, 0.1293], ["Se", "3a", 0, 0, 0.6169]], "relaxed_in": "r²SCAN", "before_relaxation": {"source": "a calculated one from the Alexandria database", "space_group": "R3m", "cell": {"a": 3.859, "c": 19.014}, "sites": [["Zn", "3a", 0, 0, 0], ["Be", "3a", 0, 0, 0.499], ["Se", "3a", 0, 0, 0.1297], ["Se", "3a", 0, 0, 0.6162]]}}, "notes_on_the_results": {"notes": ["Through its 4 Se, Zn shares corners with 6 Zn (Zn–Se–Zn 106°) and 6 Be. Through its 4 Se, Be shares corners with 6 Zn and 6 Be (Be–Se–Be 112°).", "No moments survive from a start with parallel spins.", "The band gap is direct, at Γ."]}, "run_times": {"relaxation_and_ground_state": ["The learned potential PET-MAD, first guess at the structure, which DFT may not use (4 atoms): 12 s on 4 vCPUs (AMD EPYC).", "r²SCAN single point, 2 runs (4 atoms): 7 s (108 k-points, spin-polarised) and 7 s (500 k-points) on 4 vCPUs (AMD EPYC).", "r²SCAN relaxation (4 atoms, 108 k-points, 4 steps): 6 s on 4 vCPUs (AMD EPYC).", "r²SCAN single point with band energies, 2 runs (4 atoms, 108 k-points): 5 s (bands at 8 k-points) and 7 s (bands at 98 k-points) on 4 vCPUs (AMD EPYC).", "Together these used 2.9 vCPU-minutes."]}}